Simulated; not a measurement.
{"formula": "Sr2VWO6", "space_group": "C2/m", "property": "refractive index and optical absorption", "method": {"name": "r²SCAN+U by independent particles, moved to HSE06's gap, without excitons, local fields, phonons or spin–orbit coupling", "program": "dft", "known_error": "We have no test on magnets, and in our tests on 54 other crystals with direct gaps over 1.2 eV, it missed the refractive index measured below the gap by 3% on average."}, "notes": ["In a magnet one shift for all transitions is crude, and those within an ion's own shell, which colour many such crystals, are missing. If p, d or f levels of W form a band edge, spin–orbit coupling mixes them, which can brighten a weak or forbidden transition, though not one that parity forbids, and can shrink the spread between polarisations.", "Spin–orbit coupling, which is left out, may change the gap and this spectrum.", "The onsets share the error of HSE06's gap. In our tests on 44 magnetic insulators of 3d metals, HSE06 missed the measured gap, mostly an edge of absorption, by 0.7 eV on average, and was usually too wide.", "The remaining notes are on the crystal's structure and ground state.", "The crystal's structure is within 0.1 Å of space group I4/m.", "The gap in r²SCAN+U may be too narrow, but a U on Mo or W can also open a gap in a crystal that is really a metal.", "The magnetic orders were compared without spin–orbit coupling, which is strong on W, and can change which is lowest.", "r²SCAN+U can choose the wrong magnetic order, or give one to a crystal that really has none."], "caution": "Some of these results are doubtful; see the notes after them.", "structure": {"cell": {"a": 7.858, "b": 7.977, "c": 5.561, "beta": 135.04}, "sites": [["Sr", "4g", 0, 0.2512, 0], ["V", "2c", 0, 0, 0.5], ["W", "2d", 0, 0.5, 0.5], ["O", "4h", 0, 0.2497, 0.5], ["O", "4i", 0.2294, 0, 0.4409], ["O", "4i", 0.2794, 0, 0.998]], "relaxed_in": "r²SCAN+U (U = 1 eV on V and 3 eV on W)", "starting_structure": "a calculated one from the Alexandria database"}, "values": {"refractive_index_at_long_wavelengths": 2.73, "electronic_permittivity": 7.58, "refractive_index_at_589_nm": 2.73, "refractive_index_at_589_nm_by_polarisation": {"perpendicular to the ab plane": 1.85, "along b": 2.96, "along a": 3.37}, "birefringence_at_long_wavelengths": 0.813, "birefringence_at_589_nm": 1.522, "abbe_number": null, "onset_of_direct_absorption_at_1_per_μm_eV": 1.12, "onset_above_band_gap_eV": 0.16, "onset_of_direct_absorption_at_10_per_μm_eV": 1.18, "direct_absorption_at_589_nm_per_μm": 1.3, "efficiency_of_an_ideal_solar_cell_0.5_μm_thick_by_direct_absorption_percent": 25.9}, "ground_state": {"method": "r²SCAN+U", "program": "dft", "energy_above_hull_meV_per_atom": 0, "magnetic_order": "antiferromagnetic"}, "notes_on_the_results": {"notes": ["Those differ slightly, which adds to the error of any difference between the runs, and can by itself fail a check.", "Every transition is moved up by 0.20 eV, which makes the least direct gap 1.12 eV, as in HSE06. The band gap in HSE06 is 0.96 eV, and without phonons nothing is absorbed between the two. The spectrum's run in the DFT code moved the transitions down by 0.69 eV, and our own script moved them from there to HSE06's direct gap, keeping their dipoles and finding the change in ε₁ by the Kramers–Kronig relation.", "The transition across r²SCAN+U's least direct gap is weak: its Kane energy 2|p|²/m is 0.99 eV, as a mean over polarisations. The first transition at that point whose mean Kane energy is 1 eV or more lies 1.14 eV higher. But absorption is strong just above that gap, so the transition across the least direct gap doesn't describe the edge.", "Some polarisation reaches 1 per μm at 1.12 eV, and at 2.22 eV all of them do, a spread of 1.10 eV. The first polarisation lies perpendicular to the ab plane and the last at 31° from c, 16° apart. In between, the strongest absorption falls back to 1.1 per μm, at 2.21 eV.", "Up to 8 eV, the mean ε₂, smoothed by 0.1 eV, has peaks of 10 at 1.3 eV, 8.4 at 2.4 eV and 4.9 at 5.9 eV.", "Light of 589 nm lies above the direct gap, so the index there is the real part of a complex one, which we haven't tested and which can change fast with the wavelength. The mean index doesn't rise from 656 nm to 486, where it is 2.19 and 2.16, so it has no Abbe number.", "The mean indices, the absorption, its onsets and the efficiency are from n and k averaged over the three principal polarisations, whose permittivities are the eigenvalues of the complex tensor. The electronic permittivity is the mean of those eigenvalues in the static limit, and so needn't be the mean index squared. At 589 nm the three polarisations have indices of 1.85, 2.96 and 3.37, and coefficients 4πk/λ of 1.8, 1.2 and 0.76 per μm. The onsets that are given for single polarisations are for linear ones, which needn't be these. Where the polarisations differ much, a real film or powder can be far from their mean, depending on its grains' size and orientation.", "Sunlight (AM1.5G) offers 50.4 mA/cm² above the band gap of 0.96 eV, of which a film 500 nm thick on a mirror, with no reflection at its front, absorbs 42.1 by direct transitions. With only the radiative loss of a perfect absorber with that gap, a film's efficiency would be 25.9%.", "HSE06 can hold up moments and open a false gap in a compound of a 4d or 5d metal that is really a metal, as many ruthenates and molybdates are.", "The remaining notes are on the crystal's structure and ground state.", "The lowest calculated mixture of competing phases rests on the fitted energy of W, with which that metal's compounds are usually off by 0.1 eV for each of its atoms, and seldom by over 0.3. Alloys and other metal-rich compounds of W are left out in r²SCAN+U, and one of them might lower the mixture."]}, "run_times": {"this_property": ["HSE06 single point with band energies, 2 runs (20 atoms, 36 k-points, bands at 11 k-points, spin-polarised): 75 to 78 s each on 16 vCPUs (AMD EPYC).", "PBEsol+U single point, 2 runs (20 atoms, 12 k-points, spin-polarised): 8 to 9 s each on 4 vCPUs (AMD EPYC).", "PBEsol+U search for the lowest filling of the orbitals (20 atoms, 12 k-points, spin-polarised, light settings): 51 s on 4 vCPUs (AMD EPYC).", "HSE06 single point with band energies (20 atoms, 36 k-points, bands at 11 k-points, spin-polarised): 14 min on 16 vCPUs (Intel Xeon).", "r²SCAN+U single point with independent-particle optics (20 atoms, 150 k-points, 75-point k-mesh for the optics, 179 bands, k·p interpolation between the k-points, spin-polarised): 92 s on 16 vCPUs (AMD EPYC).", "r²SCAN+U single point with independent-particle optics (20 atoms, 150 k-points, 1 k-point for the optics, 66 empty bands, spin-polarised): 93 s on 16 vCPUs (AMD EPYC).", "Together these used 5.4 vCPU-hours.", "Of these, the runs added for a hybrid functional (methods run: HSE06, PBEsol+U) used 4.5 vCPU-hours.", "Of these, the runs added for an absorption spectrum (methods run: r²SCAN+U) used 49 vCPU-minutes.", "A calculation may also rest on runs that weren't added for it."]}}